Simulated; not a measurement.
{"series": "CHCN*, on the clean faces of conductors", "what_changes": "the face", "about": "These values are gathered from the members' own records, and the series may have further members that aren't given here. A pair of members is compared in the methods that have both. The methods disagree on it if two put it in opposite orders, each by more than any stated margin, and it's otherwise too close to tell if one is within that margin. Signs are counted likewise. A percentage is null where the mean size is within the margin. Agreement between methods doesn't show that they're right.", "quantities": [{"quantity": "the energy of 2 CH4(g) + NH3(g) → CHCN* + 5 H2(g), in eV", "methods_and_checks": ["Plane-wave PAW DFT. rev-vdW-DF2 made the structures and vibrations, from starts that learned potentials proposed, and r²SCAN+rVV10, optB88-vdW and RPBE are single points on those structures. optB88-vdW is close kin to rev-vdW-DF2, so their agreement shows little, and RPBE has no dispersion, so it binds large fragments too weakly. A star marks what is adsorbed. Each fragment is alone in its cell on a clean face, where a film that grows is crowded and rough. Energies are electronic, with no zero-point energy unless they say so. Against 9 binding energies of H, O and small molecules on Ru, Rh and Ir, derived from measurements, the mean absolute error was 0.33 eV (29% of the mean size) in rev-vdW-DF2, 0.49 (43%) in r²SCAN+rVV10, 0.33 (29%) in optB88-vdW and 0.29 (25%) in RPBE. In rev-vdW-DF2, all of them were too strong. RPBE's error is mostly that of NH₃ and two alkanes, which it binds too weakly or not at all. In rev-vdW-DF2, 7 differences between them of over 0.2 eV (0.61 on average) were 25% off, and 100% had the right sign. So rev-vdW-DF2 missed our pass mark (0.2 eV and 25%, with differences under 50% off and 85% right in sign). Trends between faces are barely tested. No measured case had a halogen, a precursor or a large ligand, or was on Mo or a compound."], "members": [{"member": "Co(0001)", "rev-vdW-DF2": 3.26, "r²SCAN+rVV10": 3.62, "optB88-vdW": 3.32, "RPBE": 4.45}, {"member": "CoSi₂(110)", "rev-vdW-DF2": 3.13, "r²SCAN+rVV10": 3.31, "optB88-vdW": 3.1, "RPBE": 4.1}, {"member": "CoSi₂(111)", "rev-vdW-DF2": 3.55, "r²SCAN+rVV10": 3.78, "optB88-vdW": 3.5, "RPBE": 4.35}, {"member": "Cu(111)", "rev-vdW-DF2": 4.47, "r²SCAN+rVV10": 4.54, "optB88-vdW": 4.42, "RPBE": 5.45}, {"member": "HfN(100)", "rev-vdW-DF2": 2.18, "r²SCAN+rVV10": 2.18, "optB88-vdW": 1.88, "RPBE": 2.8}, {"member": "Mo(110)", "rev-vdW-DF2": 1.55, "r²SCAN+rVV10": 1.79, "optB88-vdW": 1.62, "RPBE": 2.64}, {"member": "Ni(111)", "rev-vdW-DF2": 3.38, "r²SCAN+rVV10": 3.74, "optB88-vdW": 3.41, "RPBE": 4.49}, {"member": "NiAl(100)", "rev-vdW-DF2": 1.98, "r²SCAN+rVV10": 2.24, "optB88-vdW": 1.82, "RPBE": 2.81}, {"member": "NiSi(010)", "rev-vdW-DF2": 3.12, "r²SCAN+rVV10": 3.3, "optB88-vdW": 3.03, "RPBE": 3.94}, {"member": "NiSi₂(111)", "rev-vdW-DF2": 3.6, "r²SCAN+rVV10": 3.96, "optB88-vdW": 3.43, "RPBE": 4.29}, {"member": "RuAl(100)", "rev-vdW-DF2": 2.78, "r²SCAN+rVV10": 3.34, "optB88-vdW": 2.57, "RPBE": 3.39}, {"member": "RuAl(110)", "rev-vdW-DF2": 3.19, "r²SCAN+rVV10": 3.45, "optB88-vdW": 3.24, "RPBE": 4.2}, {"member": "TiN(100)", "rev-vdW-DF2": 3.58, "r²SCAN+rVV10": 3.75, "optB88-vdW": 3.33, "RPBE": 4.3}, {"member": "W(110)", "rev-vdW-DF2": 1.43, "r²SCAN+rVV10": 1.52, "optB88-vdW": 1.56, "RPBE": 2.49}, {"member": "η₂-CuAl(001)", "rev-vdW-DF2": 2.61, "r²SCAN+rVV10": 3.09, "optB88-vdW": 2.36, "RPBE": 3.36}, {"member": "θ-CuAl₂(101)", "rev-vdW-DF2": 3.03, "r²SCAN+rVV10": 3.36, "optB88-vdW": 2.88, "RPBE": 3.77}], "agreement": {"margin": 0.05, "all methods but RPBE": {"on_each_member's_sign": {"agree": 16, "disagree": 0}, "on_each_pair's_order": {"agree": 106, "disagree": 4, "too_close_to_tell": 10}}, "all methods": {"on_each_member's_sign": {"agree": 16, "disagree": 0}, "on_each_pair's_order": {"agree": 102, "disagree": 9, "too_close_to_tell": 9}}, "r²SCAN+rVV10 against rev-vdW-DF2": {"on_each_member's_sign": {"agree": 16, "disagree": 0}, "on_each_pair's_order": {"agree": 108, "disagree": 2, "too_close_to_tell": 10}, "mean_difference": 0.258, "mean_absolute_difference_as_percent_of_the_mean_size": 8.8, "mean_absolute_difference_in_changes_between_members_as_percent_of_their_mean_size": 18.6}, "optB88-vdW against rev-vdW-DF2": {"on_each_member's_sign": {"agree": 16, "disagree": 0}, "on_each_pair's_order": {"agree": 113, "disagree": 1, "too_close_to_tell": 6}, "mean_difference": -0.0856, "mean_absolute_difference_as_percent_of_the_mean_size": 4.4, "mean_absolute_difference_in_changes_between_members_as_percent_of_their_mean_size": 17.0}, "RPBE against rev-vdW-DF2": {"on_each_member's_sign": {"agree": 16, "disagree": 0}, "on_each_pair's_order": {"agree": 107, "disagree": 6, "too_close_to_tell": 7}, "mean_difference": 0.874, "mean_absolute_difference_as_percent_of_the_mean_size": 29.9, "mean_absolute_difference_in_changes_between_members_as_percent_of_their_mean_size": 23.6}}}]}